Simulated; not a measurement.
{"formula": "Ca2Mn2Si3O12", "space_group": "I4_1/acd", "property": "orbital make-up of the electronic states", "method": {"name": "r²SCAN+U (U = 1.7 eV on Mn), with Löwdin's projections of the states", "program": "our DFT code", "known_error": "In our tests on eleven compounds of Cr to Ni, VASP's U, which acts on other orbitals than our DFT code's, gave the d states 1 to 9 points more of the valence edge, in one made the lowest empty state another band's, and moved the d states' centre up by up to 0.4 eV and the anion's p down by up to 0.6 in the five where those were compared, while another choice of orbitals often changes a share by 10 to 60% of itself."}, "notes": ["Our DFT code projects the states on free atoms' orbitals, made orthogonal by Löwdin's method, and our own script averages over energy, so counts and shares are approximate.", "A shell's centre is the mean energy of the middle 80% of its filled states, over all its element's atoms, and its marks are the means around their 10% and 90% points. Its count includes its share of the bonds, so a formally empty shell has one too.", "What a shell has below the lowest energy that is counted, as in the 2s bands of N, O and F, is left out, so its count can be short.", "Energies are from the valence-band top, and states are counted down to −12 eV. A shell may have gaps between its marks, so its centre is a mean and needn't be a level. Weight in a distant band can pull a mark far out, and the centre too.", "The U lowers the filled states of the shell that it acts on and raises the empty ones, so these figures depend on its size.", "The shares of the highest filled and the lowest empty state are means over any states that are degenerate with them. Those within 0.3 eV can differ, since a flatter band nearby can outweigh that state.", "The rest of the states lies in shells that aren't named, such as most elements' outer s, or in no orbital, as between the atoms. Most metals' empty p shells aren't projected on, so their neighbours' counts and shares take in part of that weight.", "The empty d shell of Ca is projected on for the shares, and not for the counts.", "The d shell of Ca is wide enough to take in part of the neighbours' states, so its weight in the filled states can be too high.", "The remaining notes are on the crystal's structure and ground state.", "In our tests on oxides, the gap in r²SCAN with a U missed measured ones by 0.5 eV on average, and was about as often too wide as too narrow.", "r²SCAN+U can choose the wrong magnetic order, or give one to a crystal that really has none."], "values": {"filled_shells": {"Mn 3d": {"electrons_per_atom": 4.7, "centre_eV": -4.26, "lower_mark_eV": -6.0, "upper_mark_eV": -1.5}, "Si 3p": {"electrons_per_atom": 0.9, "centre_eV": -4.47, "lower_mark_eV": -5.9, "upper_mark_eV": -1.9}, "O 2p": {"electrons_per_atom": 5.1, "centre_eV": -2.89, "lower_mark_eV": -6.0, "upper_mark_eV": -0.7}}, "shares_within_0.3_eV_of_the_valence_band_top_percent": {"O 2p": 93, "Mn 3d": 4, "Ca 3d": 1, "Si 3p": 1, "the rest": 2}, "shares_within_0.3_eV_of_the_conduction_band_bottom_percent": {"Mn 3d": 54, "O 2p": 35, "Si 3p": 2, "Ca 3d": 1, "the rest": 9}, "shares_of_the_highest_filled_state_percent": {"O 2p": 92, "Mn 3d": 6, "Si 3p": 1, "the rest": 1}, "shares_of_the_lowest_empty_state_percent": {"Mn 3d": 56, "O 2p": 32, "Si 3p": 1, "Ca 3d": 1, "the rest": 10}}, "structure": {"origin_choice": 2, "cell": {"a": 11.857, "c": 11.713}, "sites": [["Ca", "16e", 0.1195, 0, 0.25], ["Mn", "16c", 0, 0, 0], ["Si", "8a", 0, 0.25, 0.375], ["Si", "16e", 0.3732, 0, 0.25], ["O", "32g", 0.0413, 0.0417, 0.6503], ["O", "32g", 0.0466, 0.1485, 0.9589], ["O", "32g", 0.152, 0.0349, 0.4543]], "relaxed_in": "r²SCAN+U (U = 1.7 eV on Mn)", "starting_structure": "a calculated one from the Materials Project"}, "ground_state": {"method": "r²SCAN+U", "program": "our DFT code", "energy_above_hull_meV_per_atom": 73, "magnetic_order": "antiferromagnetic"}, "run_times": {"this_property": ["Our DFT code, r²SCAN+U single point with density of states, 2 runs (76 atoms, 3×3×3 k-mesh, 7×7×7 k-mesh for the density of states, spin-polarised): 5.6 to 6.2 min each on 16 vCPUs (AMD EPYC).", "Of these, the runs added for the analysis of the shells (methods run: r²SCAN+U) used 90 vCPU-minutes.", "Of these, the runs added for the analysis of the band edges (methods run: r²SCAN+U) used 99 vCPU-minutes.", "A calculation may also rest on runs that weren't added for it."]}}